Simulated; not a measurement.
{"formula": "YPt2ZnAl", "space_group": "I-4m2", "property": "optical response and colour of a metal", "method": {"name": "r²SCAN", "program": "dft", "known_error": "In our tests on 21 metals, its reflectance near 633 nm missed the measured one by 4 percentage points in the median, but by 19 to 28 in copper, TiN and AuAl₂, and in an earlier test by 38 in VN."}, "notes": ["The spectrum is that of independent particles, without local fields or spin–orbit coupling. The free electrons' damping isn't calculated, but taken as 0.1 eV. The transitions between bands are smeared by 0.1 eV, and their lifetimes, which would smooth peaks and dips, are left out.", "A reflectance is a flat surface's at normal incidence, and the colour is that of its mirror reflection in daylight. They and ε are means over polarisations. The film is free-standing and has that mean ε, and the sunlight is AM1.5G. The sphere is far smaller than the wavelength, and a value for a range is a mean over photon energy. The dip is the lowest clear local minimum from 390 to 750 nm, and its place is only rough.", "The lowest plasmon is taken as the first energy at which ε₁ rises through zero with an ε₂ under 2, or under 5 if that zero is sharp. The strongest peak of energy loss can lie far higher. Over 8 eV ε₁ often grazes zero, so the plasmon can be many eV wide, and another zero could have counted. Its energy hasn't been tested against measurement."], "values": {"unscreened_plasma_energy_of_free_electrons_eV": 5.77, "least_unscreened_plasma_energy_over_polarisations_eV": 5.04, "polarisation_of_plasmon_and_onset": "across c", "lowest_plasmon_eV": 13.46, "interband_onset_eV": null, "reflectance_percent": {"450 nm": 38, "550 nm": 61, "633 nm": 71, "650 nm": 70}, "permittivity_at_633_nm": {"ε1": -11, "ε2": 12}, "dip_in_reflectance": {"wavelength_nm": 460, "reflectance_percent": 38}, "interband_ε2": {"0.5 eV": 64, "0.75 eV": 51, "1 eV": 37, "1.25 eV": 31, "1.5 eV": 16, "2 eV": 10, "3 eV": 9.8, "5 eV": 6.1}, "plasmonic_quality_−ε1/ε2_at_633_nm": 0.96, "colour_CIELAB": {"L*": 82, "a*": 4, "b*": 22, "C*": 22}, "sunlight_absorbed_by_an_opaque_piece_percent": 32, "daylight_through_a_10_nm_film_percent": 43, "width_of_hyperbolic_range_eV": 0.0, "absorption_of_a_small_sphere_in_water_um2_per_um3": {"400 to 700 nm": 26, "700 to 1350 nm": 3.9}, "mean_interband_ε2_from_800_to_2500_nm": 38}, "structure": {"cell": {"a": 3.899, "c": 11.983}, "sites": [["Y", "2a", 0, 0, 0], ["Pt", "4e", 0, 0, 0.3871], ["Zn", "2c", 0, 0.5, 0.25], ["Al", "2d", 0, 0.5, 0.75]], "relaxed_in": "r²SCAN", "starting_structure": "a calculated one from the Alexandria database"}, "ground_state": {"method": "r²SCAN", "program": "dft", "energy_above_hull_meV_per_atom": 39, "magnetic_order": "none"}, "notes_on_the_results": {"notes": ["The free electrons' plasma energy is 5.77 eV (6.1 across c and 5.0 along c). The plasmon is given for light polarised across c, where the crystal conducts best. That polarisation's ε₁ first rises through zero at 4.74 eV, but with an ε₂ of 5.3 that is too damped to count as a plasmon. The lowest zero that is sharp, or has little loss, is the plasmon at 13.46 eV.", "Up to 8 eV, the mean ε₂ of the transitions between bands has a local peak of 10 at 3.2 eV. For light polarised across c, the ε₂ of the transitions between bands is already over 1 at 0.3 eV, the lowest energy that is looked at, so no onset is given. A clear window, in which it stays under 1 just above the plasmon, is looked for only where the plasmon lies under 5 eV.", "At 633 nm, depending on the polarisation, it reflects 68% across c and 77% along c, a contrast of 9 points.", "Between 0.5 and 5 eV, a small sphere of it in water absorbs with its most prominent peak at 2.43 eV, where its cross-section for each volume is 36 μm² per μm³ and ε is −0.95 + 5.3i for the polarisation that absorbs most. By 5 eV that cross-section has risen further, to 64. The sphere's plasmon needs ε₁ near −3.5 and a small ε₂.", "From 2.50 eV to 3.60 eV, ε₁ is negative for one polarisation and positive for another, and that is the widest of several such stretches. But to count as hyperbolic it has to be larger in size than ε₂ in both, and no such range is 0.05 eV wide. Within that stretch it comes nearest at 2.60 eV, where ε is −2.1 + 7.5i across c and 1.5 + 5.9i along c."]}, "run_times": {"this_property": ["r²SCAN single point with independent-particle optics (5 atoms, 800 k-points, 400-point k-mesh for the optics, 77 bands, k·p interpolation between the k-points): 41 s on 4 vCPUs (AMD EPYC)."]}}